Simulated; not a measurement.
{"material": "amorphous Si₀.₆Hf₀.₄O₁.₂₂N₀.₅₂ on 4H-SiC", "family": "amorphous insulators on GaN and silicon carbide", "design": {"channel": "4H-SiC", "host": "Si", "guest": "Hf", "share": 0.4, "nitrogen": 0.3}, "what": "one cell of amorphous Si₀.₆Hf₀.₄O₁.₂₂N₀.₅₂", "formula": "Hf17N22O51Si25", "method": "Quenched from the melt with the learned potential PET-MAD, which also gave the vibrations, and relaxed with its cell in r²SCAN (our DFT code). The gap with vibrations is from one snapshot, so its difference from the gap at rest is noisy. A gap is at Γ. It passes over one filled level for every 20 anions, and up to as many empty ones that are spread over fewer than ten atoms. The optical permittivity is from r²SCAN in VASP.", "check_against_measurements": {"summary": "Barriers for holes were compared with 18 photoemission values from three groups, mostly of simple oxides on GaN. A change of insulator within one group's values was 0.63 eV off, against 1.03 eV for predicting no change, but among the metal oxides alone it was hardly better than predicting no change. Barriers for electrons failed the same check (1.6 eV off, no better than no change), and oxynitrides, the interface's own dipole and the other properties are unchecked.", "properties": {"barrier for holes": {"bar": "missed, with an error in a change of 0.63 eV, where 0.5 was allowed and predicting no change gives 1.03", "least_change_taken_as_resolved": "0.65 eV"}}, "failed": {"barrier for electrons": "an error in a change of 1.63 eV, against a bar of 0.50 and 1.60 for predicting no change"}}, "known_limit": "Against 12 measured cases on GaN and SiC, ten of this method's conduction edges were within about 0.8 eV, as often high as low. MgO's was about 3 eV too low, and that of an oxide of Al and Ti 1.5 eV too high. So a change in the barrier for electrons between insulators was no better than predicting none.", "caveats": ["By our own rule, a cell is partly crystallised if its cations' strongest Bragg peak is over half a perfect crystal's. Glassy ones have 0.15 to 0.4 of it, and some lie between.", "The hybrid's gaps of these glasses can miss those of real films by about 2 eV either way. Silica's is 9.9 eV against a measured 8.9 (Afanas'ev and Stesmans, 2000), and MgO's barriers on GaN are 2.3 eV for holes and 0.1 for electrons, against a measured 1.2 and 2.8 (Supardan and colleagues, 2019)."], "quench_ps": 13.8, "partly_crystallised": false, "density_g_cm3": 5.056, "optical_permittivity_zz": 3.386, "gap_ev": {"r2scan": 3.744, "hse06": 4.701, "dielectric_dependent_pbe0": 5.847, "dielectric_dependent_pbe0_with_vibrations": 5.568}, "cations": {"Hf": {"anions_around": 5.882, "median_bond_angstrom": 2.136}, "Si": {"anions_around": 4.0, "median_bond_angstrom": 1.664}}, "largest_force_left_ev_angstrom": 0.02, "structure_from_learned_potential": {"lattice_angstrom": [[11.669, 0.0, 0.0], [0.0, 11.669, 0.0], [0.0, 0.0, 11.669]], "sites_fractional": [["N", 0.9843, 0.9167, 0.7276], ["Si", 0.0045, 0.7931, 0.8036], ["Si", 0.7079, 0.3426, 0.5729], ["O", 0.4294, 0.4049, 0.3318], ["O", 0.9928, 0.5123, 0.5679], ["N", 0.5121, 0.994, 0.7702], ["O", 0.8265, 0.9978, 0.4531], ["Si", 0.3404, 0.7202, 0.7221], ["O", 0.241, 0.267, 0.3479], ["N", 0.5548, 0.2162, 0.8576], ["N", 0.7097, 0.8652, 0.6965], ["O", 0.8404, 0.0785, 0.6863], ["O", 0.8437, 0.5264, 0.9656], ["O", 0.4574, 0.8913, 0.5119], ["N", 0.3335, 0.8301, 0.9578], ["Si", 0.3185, 0.5575, 0.5296], ["O", 0.0449, 0.6214, 0.3106], ["O", 0.1212, 0.7976, 0.8853], ["O", 0.6678, 0.2357, 0.6501], ["Si", 0.1242, 0.9063, 0.2561], ["Si", 0.6928, 0.3055, 0.0776], ["Hf", 0.5108, 0.6554, 0.1854], ["Si", 0.0051, 0.627, 0.1772], ["O", 0.6123, 0.9858, 0.381], ["Hf", 0.7367, 0.1809, 0.798], ["O", 0.4104, 0.1974, 0.25], ["Hf", 0.286, 0.1002, 0.3669], ["Hf", 0.7326, 0.4664, 0.8334], ["Si", 0.323, 0.4574, 0.0415], ["O", 0.1789, 0.2319, 0.9109], ["N", 0.4171, 0.9846, 0.2891], ["O", 0.556, 0.0361, 0.0965], ["O", 0.6259, 0.2672, 0.1935], ["O", 0.994, 0.4927, 0.1442], ["N", 0.4823, 0.7069, 0.7622], ["Hf", 0.2219, 0.6648, 0.9915], ["O", 0.2189, 0.9351, 0.1514], ["O", 0.8463, 0.325, 0.5589], ["O", 0.834, 0.3238, 0.8077], ["Si", 0.9061, 0.4371, 0.0576], ["N", 0.6456, 0.3673, 0.441], ["Hf", 0.7821, 0.7044, 0.9897], ["N", 0.286, 0.8595, 0.724], ["O", 0.9196, 0.1153, 0.8809], ["Hf", 0.7548, 0.436, 0.3135], ["N", 0.9891, 0.8878, 0.2236], ["N", 0.8738, 0.6826, 0.1445], ["O", 0.5323, 0.7683, 0.339], ["Si", 0.5309, 0.459, 0.4088], ["Si", 0.7394, 0.7228, 0.6752], ["Hf", 0.6973, 0.6892, 0.4003], ["Hf", 0.3767, 0.9444, 0.1007], ["N", 0.4614, 0.5159, 0.5234], ["O", 0.9131, 0.3755, 0.3563], ["O", 0.9638, 0.33, 1.0], ["Si", 0.9838, 0.6608, 0.5911], ["O", 0.3293, 0.6835, 0.589], ["Hf", 0.5522, 0.5728, 0.6699], ["Si", 0.1442, 0.6816, 0.3856], ["O", 0.4765, 0.8097, 0.1216], ["O", 0.3051, 0.377, 0.1524], ["O", 0.3397, 0.1333, 0.7672], ["O", 0.2488, 0.5892, 0.4103], ["N", 0.8579, 0.7342, 0.5851], ["O", 0.7414, 0.0517, 0.2317], ["Si", 0.6322, 0.9185, 0.8066], ["Hf", 0.4806, 0.7236, 0.9386], ["O", 0.6458, 0.6835, 0.5692], ["O", 0.0859, 0.3991, 0.7542], ["O", 0.3731, 0.0881, 0.962], ["O", 0.0282, 0.6797, 0.7222], ["O", 0.1891, 0.7969, 0.3252], ["Si", 0.8711, 0.8199, 0.1975], ["O", 0.6169, 0.6523, 0.0519], ["Hf", 0.5591, 0.1095, 0.2498], ["O", 0.7016, 0.4616, 0.6471], ["Si", 0.2546, 0.1237, 0.8819], ["N", 0.6372, 0.3932, 0.9777], ["O", 0.0798, 0.7116, 0.5065], ["Si", 0.3414, 0.3196, 0.2707], ["O", 0.5504, 0.4471, 0.7911], ["O", 0.748, 0.1909, 0.0177], ["O", 0.1054, 0.6898, 0.1078], ["Si", 0.4631, 0.1103, 0.8423], ["N", 0.1945, 0.4932, 0.9791], ["Si", 0.2359, 0.8777, 0.8588], ["O", 0.1837, 0.0057, 0.8808], ["N", 0.7189, 0.6356, 0.7897], ["Hf", 0.3857, 0.9761, 0.6371], ["N", 0.6026, 0.5523, 0.3107], ["Si", 0.9639, 0.057, 0.7599], ["O", 0.3242, 0.0875, 0.5275], ["O", 0.8134, 0.5711, 0.3909], ["O", 0.9002, 0.7686, 0.8889], ["O", 0.0565, 0.1516, 0.7232], ["O", 0.7929, 0.8703, 0.081], ["Si", 0.7517, 0.9632, 0.344], ["Hf", 0.2539, 0.4601, 0.8202], ["Si", 0.9477, 0.3798, 0.4865], ["Hf", 0.8491, 0.9209, 0.6042], ["O", 0.7958, 0.3887, 0.1389], ["Hf", 0.7207, 0.0224, 0.0501], ["N", 0.3854, 0.3877, 0.9278], ["N", 0.3818, 0.5956, 0.0736], ["Si", 0.1109, 0.4265, 0.6181], ["O", 0.0696, 0.3287, 0.5275], ["O", 0.1472, 0.0156, 0.3423], ["O", 0.7094, 0.0186, 0.8745], ["Si", 0.5215, 0.3542, 0.8961], ["Hf", 0.0162, 0.2663, 0.8534], ["O", 0.6206, 0.8326, 0.9187], ["N", 0.7692, 0.8242, 0.3086], ["Si", 0.4929, 0.8975, 0.3785], ["N", 0.2804, 0.6302, 0.8196], ["N", 0.2437, 0.4718, 0.6207]]}, "structure_after_r2scan": {"lattice_angstrom": [[11.704, 0.218, -0.024], [0.218, 11.756, 0.275], [-0.024, 0.275, 11.613]], "sites_fractional": [["N", 0.9824, 0.9217, 0.7249], ["Si", 0.0052, 0.7964, 0.8021], ["Si", 0.7205, 0.3554, 0.58], ["O", 0.4519, 0.3632, 0.3539], ["O", 0.9979, 0.5213, 0.5708], ["N", 0.5089, 0.9979, 0.7674], ["O", 0.8171, 0.9957, 0.4466], ["Si", 0.3383, 0.7159, 0.7294], ["O", 0.2427, 0.2688, 0.348], ["N", 0.5519, 0.2161, 0.8578], ["N", 0.7066, 0.8697, 0.6953], ["O", 0.8355, 0.0833, 0.6827], ["O", 0.8414, 0.5214, 0.9712], ["O", 0.4567, 0.8858, 0.5141], ["N", 0.3318, 0.8332, 0.9538], ["Si", 0.3273, 0.5509, 0.533], ["O", 0.0535, 0.6121, 0.3101], ["O", 0.1214, 0.8048, 0.8834], ["O", 0.6734, 0.2514, 0.6584], ["Si", 0.1171, 0.907, 0.248], ["Si", 0.6942, 0.2969, 0.0787], ["Hf", 0.5103, 0.6543, 0.1875], ["Si", 0.0054, 0.6164, 0.1775], ["O", 0.6053, 0.9756, 0.3754], ["Hf", 0.7386, 0.1854, 0.8051], ["O", 0.3977, 0.1897, 0.236], ["Hf", 0.2743, 0.0973, 0.357], ["Hf", 0.7309, 0.4704, 0.8341], ["Si", 0.3356, 0.4653, 0.0468], ["O", 0.1771, 0.2339, 0.9036], ["N", 0.4068, 0.9794, 0.2861], ["O", 0.5495, 0.0303, 0.0908], ["O", 0.6167, 0.2535, 0.1854], ["O", 0.9892, 0.4829, 0.1511], ["N", 0.4776, 0.703, 0.776], ["Hf", 0.222, 0.6681, 0.9901], ["O", 0.2094, 0.9375, 0.1411], ["O", 0.8601, 0.3382, 0.5772], ["O", 0.8349, 0.3277, 0.8119], ["Si", 0.9067, 0.4274, 0.0622], ["N", 0.6679, 0.3708, 0.4433], ["Hf", 0.783, 0.7022, 0.9876], ["N", 0.2842, 0.8561, 0.7166], ["O", 0.9165, 0.1148, 0.8772], ["Hf", 0.765, 0.4448, 0.3129], ["N", 0.9824, 0.8844, 0.2205], ["N", 0.8732, 0.6763, 0.149], ["O", 0.5277, 0.7637, 0.3422], ["Si", 0.5413, 0.4467, 0.4106], ["Si", 0.7374, 0.7271, 0.6778], ["Hf", 0.6925, 0.689, 0.4045], ["Hf", 0.3683, 0.9445, 0.0947], ["N", 0.4685, 0.5065, 0.5199], ["O", 0.9191, 0.3811, 0.3657], ["O", 0.9701, 0.3255, 0.0027], ["Si", 0.9836, 0.6687, 0.5911], ["O", 0.3611, 0.6656, 0.6014], ["Hf", 0.5413, 0.58, 0.6655], ["Si", 0.1433, 0.6815, 0.3829], ["O", 0.4724, 0.8111, 0.1229], ["O", 0.33, 0.4025, 0.1721], ["O", 0.339, 0.1437, 0.7578], ["O", 0.2548, 0.5966, 0.4176], ["N", 0.8547, 0.7404, 0.5861], ["O", 0.7337, 0.0449, 0.2251], ["Si", 0.6326, 0.9241, 0.8053], ["Hf", 0.4862, 0.7313, 0.9449], ["O", 0.6425, 0.6913, 0.5743], ["O", 0.0842, 0.4036, 0.7583], ["O", 0.3686, 0.0871, 0.9547], ["O", 0.0313, 0.6868, 0.7207], ["O", 0.186, 0.7946, 0.3163], ["Si", 0.8691, 0.8127, 0.197], ["O", 0.622, 0.6554, 0.0595], ["Hf", 0.549, 0.1017, 0.2407], ["O", 0.7024, 0.4748, 0.647], ["Si", 0.2527, 0.1268, 0.8704], ["N", 0.6395, 0.3876, 0.9752], ["O", 0.0757, 0.7165, 0.5], ["Si", 0.3507, 0.315, 0.2785], ["O", 0.551, 0.4494, 0.7883], ["O", 0.7487, 0.1841, 0.016], ["O", 0.099, 0.6813, 0.1015], ["Si", 0.4611, 0.1152, 0.8356], ["N", 0.2012, 0.4967, 0.9927], ["Si", 0.2346, 0.8812, 0.8509], ["O", 0.1847, 0.011, 0.8639], ["N", 0.7208, 0.6412, 0.7972], ["Hf", 0.385, 0.9735, 0.6335], ["N", 0.601, 0.5472, 0.311], ["Si", 0.9609, 0.0611, 0.7548], ["O", 0.3136, 0.0784, 0.5185], ["O", 0.8137, 0.5759, 0.3935], ["O", 0.9036, 0.7659, 0.8887], ["O", 0.0486, 0.1582, 0.7186], ["O", 0.7905, 0.8646, 0.0782], ["Si", 0.7457, 0.9561, 0.3394], ["Hf", 0.2464, 0.4592, 0.8325], ["Si", 0.9557, 0.3889, 0.4952], ["Hf", 0.8431, 0.9284, 0.6045], ["O", 0.7972, 0.3731, 0.1426], ["Hf", 0.7151, 0.0169, 0.0479], ["N", 0.3892, 0.3903, 0.9349], ["N", 0.3901, 0.6026, 0.0662], ["Si", 0.1173, 0.4328, 0.6229], ["O", 0.0805, 0.3385, 0.5338], ["O", 0.1381, 0.0146, 0.331], ["O", 0.7081, 0.0199, 0.8707], ["Si", 0.5229, 0.3542, 0.8952], ["Hf", 0.0088, 0.267, 0.8503], ["O", 0.6243, 0.8353, 0.9189], ["N", 0.7665, 0.8186, 0.3081], ["Si", 0.4866, 0.8923, 0.3779], ["N", 0.2642, 0.6286, 0.8173], ["N", 0.2494, 0.4726, 0.6279]]}, "run_times": ["r²SCAN and HSE06 on the channel's crystal in our DFT code (8 atoms): 8 s on 16 vCPUs (Intel Xeon).", "melt, quench and vibrations of the glass with PET-MAD, 6 runs (115 atoms): 2,382 to 3,202 s each on 4 vCPUs (AMD EPYC).", "r²SCAN relaxation of the glass in our DFT code, 6 runs (115 atoms): 391 to 958 s each on 16 vCPUs (Intel Xeon).", "levels of the glass in our DFT code, once with HSE06 and twice with dielectric-dependent PBE0, 6 runs (115 atoms): 568 to 1,178 s each on 16 vCPUs (Intel Xeon).", "melt and quench of the insulator on the channel with PET-MAD, 10 runs (288 atoms): 1,034 to 2,048 s each on 16 vCPUs (AMD EPYC, Intel Xeon).", "r²SCAN relaxation of the stack in our DFT code, 10 runs (384 atoms): 244 to 732 s each on 16 vCPUs (Intel Xeon)."]}